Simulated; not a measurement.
{"formula": "Hf2FeNiBi2", "space_group": "I-42d", "property": "elastic stiffness", "method": {"name": "r²SCAN, from the stresses under strains of about 1% with the atoms relaxed, at 0 K", "program": "dft", "known_error": "In our tests of r²SCAN on semiconductors and insulators without moments, the bulk modulus was typically 6% from the measured one (167 crystals), and the shear modulus 4%, mostly too high (57)."}, "notes": ["The constants are the independent ones, in Voigt's notation, with x along a and y in the plane of a and b.", "The first three moduli are a polycrystal's, as Hill's means of Reuss's and Voigt's bounds, and they give the sound speeds and the Debye temperature. The hydrostatic bulk modulus is a single crystal's, in the limit of zero pressure. The minimum conductivity is Cahill's estimate of what vibrations alone would carry in the same solid fully disordered, at high temperature, and isn't the crystal's.", "An elastically stable crystal can still have unstable vibrations.", "The values leave out spin–orbit coupling.", "The remaining notes are on the crystal's structure and ground state.", "r²SCAN puts the magnetic metals Cr, Fe and Co too low in energy beside many of their compounds, so one that has been made can seem unstable, most of all where that element is among its competing phases."], "caution": "The crystal's structure or ground state is in some doubt; see the notes after the results.", "values": {"bulk_modulus_GPa": 131, "shear_modulus_GPa": 69.1, "young_modulus_GPa": 176, "poisson_ratio": 0.28, "elastically_stable": true, "elastic_constants_GPa": {"C11": 249, "C12": 70.4, "C13": 71.2, "C33": 252, "C44": 58.8, "C66": 56.5}, "density_g_per_cm3": 12.5, "hydrostatic_bulk_modulus_GPa": 131, "bulk_modulus_bounds_GPa": [131, 131], "shear_modulus_bounds_GPa": [67.5, 70.6], "universal_anisotropy_index": 0.23, "bulk_over_shear_modulus": 1.89, "young_moduli_along_x_y_z_GPa": [218, 218, 221], "linear_compressibilities_along_x_y_z_per_TPa": [2.57, 2.57, 2.51], "longitudinal_sound_speed_km_per_s": 4.22, "transverse_sound_speed_km_per_s": 2.35, "mean_sound_speed_km_per_s": 2.61, "debye_temperature_K": 288, "minimum_lattice_thermal_conductivity_W_per_m_K": 0.68}, "structure": {"cell": {"a": 6.181, "c": 12.339}, "sites": [["Hf", "8d", 0.2431, 0.25, 0.125], ["Fe", "4a", 0, 0, 0], ["Ni", "4b", 0, 0, 0.5], ["Bi", "8d", 0.7517, 0.25, 0.125]], "relaxed_in": "r²SCAN", "starting_structure": "a calculated one from the Open Quantum Materials Database"}, "ground_state": {"method": "r²SCAN", "program": "dft", "energy_above_hull_meV_per_atom": 69, "magnetic_order": "none"}, "notes_on_the_results": {"notes": ["The remaining notes are on the crystal's structure and ground state.", "Spin–orbit coupling narrows the gap in r²SCAN little, if at all. In our tests on such compounds of Pb, Bi or Po, that gap was typically 20 to 30% narrower than HSE06's, which may itself be too wide."]}, "run_times": {"this_property": ["r²SCAN relaxation in a fixed cell for the elastic constants, 4 runs (12 atoms, 245 k-points, 4 steps): 53 to 92 s each on 16 vCPUs, summing to 4.8 min."]}}